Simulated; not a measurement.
{"property": "adsorption energy", "adsorbate": "Hacac", "adsorbate_name": "acetylacetone (enol)", "adsorbate_formula": "C5H8O2", "surface": "amorphous SiO₂ with 4.1 OH per nm²", "series": ["Adsorption of the β-diketones on amorphous SiO₂ with 4.1 OH per nm², changing the end groups", "Adsorption of Hacac on hydroxylated amorphous oxides, changing the oxide", "Adsorption of Hacac on hydroxylated SiO₂, changing its form and face", "Adsorption of Hacac on the metals, nitrides and oxides that meet in selective deposition, changing the surface", "Adsorption of Hacac on amorphous SiO₂, changing how the surface is ended"], "definition": "The energy of the slab with one adsorbate, less those of the relaxed clean slab and the free adsorbate, so that a negative one means binding. It has no zero-point, thermal or spin–orbit term.", "method": "Plane-wave PAW DFT, with a dipole correction and Gaussian smearing of 0.01 eV, extrapolated to none. r²SCAN+rVV10 relaxed the slabs at a cutoff of 570 eV with the Γ point. rev-vdW-DF2, RPBE-D3, HSE06-D3 and ωB97M-V are self-consistent single points on those structures, at 510 eV (570 for ωB97M-V). D3 is the dftd3 library's, with zero damping for RPBE and Becke–Johnson damping for HSE06. The free adsorbate is in a box, at Γ, relaxed from a conformer that the learned potential OrbMol chose. The DFT code's cutoffs are the middle of a smooth edge, and its single points have its search for lower electronic states. The slab's runs have no spin, and that with the adsorbate was tested for a magnetic state.", "slab": "The slab was cut from a glass that the learned potential PET-MAD-S 1.6 quenched from the melt, and that r²SCAN+rVV10 relaxed to zero stress. Its lower part is held, and the cut bonds there are capped with H or OH. That potential chose which silanols to condense, and annealed the top, and r²SCAN+rVV10 then chose among several forms. Its cell has 60 O, 29 Si and 12 H, and one adsorbate on one side, which is 0.69 per nm².", "search": "The learned potential PET-MAD with D3 and another learned potential proposed poses from 240 starts and 48 further moves. DFT took a few steps in 10 trials, and went on to relax 4. The search was for the whole molecule, and didn't look for its reactions, whose products may lie much lower. Starts were put in contact, so a barrier may lie between the gas and a structure here.", "known_errors": "Against 14 measured energies of small molecules on hydroxylated silica, r²SCAN+rVV10 failed our check. It missed them by 0.51 eV on average (95% of their mean), mostly binding too strongly, and changes between like cases by 0.30 eV (326%). The other methods' errors in the energies were 83% in rev-vdW-DF2, 78% in RPBE-D3, 101% in HSE06-D3 and 93% in ωB97M-V. All but one of those cases set a powder against the best site of a small patch of glass, which has deep hollows and strained Si. They leave out additions across a Si–O bond, by a rule made after the first results. On quartz, the one crystal, r²SCAN+rVV10's error was 5%. In 76 adsorptions of molecules on silicon and, less often, its oxide and nitride, mostly weak ones, the mean differences from our values corrected to CCSD(T) were 8% (0.05 eV) for r²SCAN+rVV10, 10% for rev-vdW-DF2, 12% for ωB97M-V, 15% for RPBE-D3 and 17% for HSE06-D3. In 70 random cases, two searches that were at least as thorough as this one differed by over 0.05 eV in five (by up to 1.2 eV, or about 50%), and in a sixth only one of them found a minimum with the molecule whole. So a lower structure is missed in a few per cent or more. In 25 cases, 1.3 to 2 times the area moved the energy by 0.02 eV on average (1%), and 0.19 at most. In 27 cases on nine crystalline faces, a slab half as thick again moved it by 0.01 eV on average (1%) and 0.08 at most, but on rutile TiO₂(110) the thickness moved it by up to 0.3 eV (12%). ", "notes": ["This is one patch of 1.5 nm² of one glass, whose sites differ from each other and from other patches'. It has strained small rings, and hollows about 5 Å deep.", "The energies here count from a higher, metastable form."], "adsorption_energy_eV": {"r²SCAN+rVV10": -1.15, "rev-vdW-DF2": -1.07, "RPBE-D3": -1.06, "HSE06-D3": -1.19, "ωB97M-V": -1.16}, "agreement": "The 5 functionals agree on the sign. They span 0.13 eV, or 11% of r²SCAN+rVV10's value.", "log10_of_the_desorption_rate_per_s": {"about": "Only an estimate, which takes the binding energy for the barrier. Its prefactor of 1e16 per second is assumed, and could be off by two or three powers of ten. Each 0.1 eV of error in the energy is about another, and r²SCAN+rVV10 mostly binds too strongly, so the true rate is probably higher, and may lie outside the range. A reaction may come first.", "150 °C": {"r²SCAN+rVV10": 2, "range_over_the_functionals": [2, 3]}, "300 °C": {"r²SCAN+rVV10": 6, "range_over_the_functionals": [6, 7]}}, "in_r²SCAN+rVV10": {"geometry": {"about": "A bond here is a distance within 0.4 Å of the sum of two covalent radii, or 0.3 Å with H.", "binding": "No atom of it is within bonding distance of the surface. It accepts 1 hydrogen bond.", "hydrogen_bonds_ang": [{"surface O–H···O": 1.68}], "height_of_its_lowest_C_over_the_outermost_O_ang": -0.73, "its_most_changed_bonds_free_and_adsorbed_ang": {"C–O": [[1.254, 1.274], [1.312, 1.322]], "C–C": [[1.501, 1.49], [1.426, 1.416], [1.486, 1.48], [1.376, 1.379]]}, "largest_move_in_the_slab_but_for_H_ang": {"O": 0.16}, "shortest_distance_to_its_periodic_images_ang": 6.21}, "parts_of_the_energy_eV": {"straining_the_slab": 0.17, "straining_the_adsorbate": 0.03, "between_its_periodic_images_without_the_slab": -0.01, "joining_the_two_in_those_shapes": -1.34}, "rVV10's_term_within_the_whole_eV": -0.43, "bader_charges_e": {"net_on_the_adsorbate's_atoms": 0.04, "at_its_closest_bonds_before_and_after": {"surface H (which had bonds to 1 O)": [0.61, 0.66], "adsorbate O (which had bonds to 1 C)": [-1.2, -1.22]}}, "dipole_of_the_free_adsorbate_debye": 3.12, "shift_of_the_vacuum_level_on_adsorption_eV": -0.14, "other_relaxed_structures": [{"binding": "No atom of it is within bonding distance of the surface. It donates 1 hydrogen bond and accepts 2 hydrogen bonds.", "energy_from_the_same_zero_eV": -0.99}], "structure": {"about": "In Å, from the slab's nearest atom, with z along the outward normal.", "cell_ang": [[12.048, 0.0, 0.0], [-0.184, 12.041, 0.0], [0.0, 0.0, 32.0]], "adsorbate": ["C 2.74 -0.71 0.65", "C 2.50 0.69 0.21", "O 1.29 1.06 0.01", "C 3.57 1.60 0.04", "C 3.31 2.92 -0.25", "C 4.36 3.95 -0.45", "O 2.07 3.34 -0.39", "H 3.77 -1.02 0.47", "H 2.04 -1.40 0.17", "H 2.55 -0.77 1.73", "H 4.59 1.27 0.18", "H 4.14 4.84 0.14", "H 5.34 3.56 -0.17", "H 4.38 4.25 -1.50", "H 1.51 2.47 -0.31"], "nearest_atoms_of_the_slab": ["H 0.00 0.00 0.00", "H -0.03 3.66 0.56", "O 4.88 -2.84 -0.94", "O -0.73 -0.66 -0.06", "H 7.66 2.24 0.18", "O 7.32 1.33 0.29", "O -0.82 3.92 0.08", "O 2.08 5.75 -2.18", "O 6.32 -0.74 -0.92", "O 1.83 3.11 -3.26", "O 2.57 -3.98 -0.99", "O 3.07 -1.87 -2.60", "O 7.24 5.92 -0.50", "O 4.22 5.56 -4.29", "Si 1.30 4.65 -3.10", "O 8.49 3.62 -0.26", "Si 3.67 -3.22 -1.92", "Si 7.48 0.39 -1.00", "O -0.20 4.64 -2.46", "Si -0.72 5.15 -0.99", "Si 6.26 -2.23 -1.49", "O 0.28 6.31 -0.42", "Si 8.37 4.98 -1.15", "O -1.22 0.37 -2.46", "O 6.50 6.51 -3.38", "O 7.22 1.29 -2.36", "Si 5.06 6.93 -3.96", "Si -1.63 -0.76 -1.37"]}}, "orbital_levels_from_the_vacuum_eV": {"about": "A thin slab's edges differ from a thick crystal's, and may be those of either face. An empty level within 1.2 eV of the vacuum is left out.", "r²SCAN+rVV10": {"clean_slab_over_the_whole_zone": {"highest_filled": -8.15, "lowest_empty": -1.94}, "free_adsorbate": {"highest_filled": -6.14, "lowest_empty": -2.11}, "with_the_adsorbate_on_the_mesh": {"highest_filled": -6.81, "lowest_empty": -2.88, "shares_of_those_on_the_adsorbate": [0.98, 0.98]}}, "HSE06": {"clean_slab_over_the_whole_zone": {"highest_filled": -9.09, "lowest_empty": -1.75}, "free_adsorbate": {"highest_filled": -6.67, "lowest_empty": -1.78}, "with_the_adsorbate_on_the_mesh": {"highest_filled": -7.3, "lowest_empty": -2.51, "shares_of_those_on_the_adsorbate": [0.98, 0.98]}}}, "runs_below": "They are those on the slab with its adsorbate, and any that ran out of memory. The references' had like inputs, and are left out with their warnings. The first steps were stopped after six on purpose, which the DFT code can call a failure.", "run_times": ["relaxations with a learned potential, and not DFT (116 atoms): 58 s on one shared H100.", "search for poses with the learned potential PET-MAD-S 1.6.0 and D3 (116 atoms): 1,338 s on 16 vCPUs (AMD EPYC).", "r²SCAN+rVV10 first steps from several poses in the DFT code, 3 runs (116 atoms): 151 to 275 s each on 8 vCPUs (AMD EPYC).", "r²SCAN+rVV10 relaxation, 4 runs (116 atoms): 74 to 161 s each on 8 vCPUs (AMD EPYC).", "r²SCAN+rVV10 single point, 2 runs (116 atoms): 76 to 122 s each on 8 vCPUs (AMD EPYC).", "rev-vdW-DF2 and RPBE single points (116 atoms): 34 s on 8 vCPUs (AMD EPYC).", "HSE06 single point (116 atoms): 22 s on one H200.", "ωB97M-V single point (116 atoms): 28 s on one H200."]}